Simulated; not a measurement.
{"formula": "BaCaGa2Al2", "space_group": "P-3m1", "property": "plasma frequency and Fermi velocity", "method": {"name": "r²SCAN", "program": "The DFT code and BoltzTraP2 26.3.1", "known_error": "In our tests on 28 metals, its plasma frequencies missed the measured ones by 13% in the median and were mostly too high, most of all in the magnets Fe and FeSn, at 1.7 and 2.6 times the measured."}, "notes": ["BoltzTraP2 interpolated the bands from 165 irreducible k-points. The sums over the Fermi surface are at 300 K, without spin–orbit coupling. The plasma frequency is Drude's, unscreened. All electrons are taken to have one mean free path λ, which isn't calculated. Correlations that make electrons heavier are left out."], "structure": {"cell": {"a": 4.397, "c": 9.516}, "sites": [["Ba", "1a", 0, 0, 0], ["Ca", "1b", 0, 0, 0.5], ["Ga", "2d", "1/3", "2/3", 0.276], ["Al", "2d", "1/3", "2/3", 0.7264]], "relaxed_in": "r²SCAN", "starting_structure": "a calculated one from the Alexandria database"}, "values": {"plasma_frequency_eV": 2.72, "rms_fermi_velocity_1e5_m_per_s": 3.98, "resistivity_times_mean_free_path_1e-16_ohm_m2": 29.1, "lowest_plasma_frequency_eV": 2.06, "highest_plasma_frequency_eV": 2.99, "resistivity_times_mean_free_path_along_best_axis_1e-16_ohm_m2": 25.9, "resistivity_times_mean_free_path_along_worst_axis_1e-16_ohm_m2": 38.4}, "ground_state": {"method": "r²SCAN", "program": "dft", "energy_above_hull_meV_per_atom": 33, "magnetic_order": "none"}, "notes_on_the_results": {"notes": ["The plasma frequency is 2.99 eV in the ab plane and 2.06 along c, with a root mean square of 2.72. On their own k-mesh, these sums have 0.47 states per eV and atom at the Fermi level.", "The resistivity times λ is 25.9 × 10⁻¹⁶ Ω m² in the ab plane and 38.4 along c, with a harmonic mean of 29.1."]}, "run_times": {"this_property": ["r²SCAN single point with band energies, 2 runs (6 atoms, 300 k-points): 13 s (bands at 165 k-points) and 14 s (bands at 60 k-points) on 4 vCPUs (AMD EPYC).", "r²SCAN single point with band energies (6 atoms, 300 k-points, bands at 320 k-points): 9 s on 16 vCPUs (AMD EPYC).", "BoltzTraP2, band interpolation and Boltzmann transport, 2 runs (6 atoms, 7 bands): 4 s (60 irreducible k-points) and 6 s (165 irreducible k-points) on 4 vCPUs (AMD EPYC).", "Together these used 4.9 vCPU-minutes."]}}